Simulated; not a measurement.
{"formula": "CaTaO2N", "space_group": "Pmc2_1", "property": "an insulator's gap by self-consistent GW, with excitons in the screening", "method": {"name": "QSGW with the vertex, starting from the crystal as relaxed in r²SCAN", "program": "VASP 6.6.1; our DFT code", "as_run": ["QSGW with the vertex, by VASP on top of our DFT code's G₀W₀, on the structure that r²SCAN relaxed in our DFT code, without spin–orbit coupling or phonons. Starting from HSE06, the levels and orbitals are iterated in both G and the screening, first plainly and then with the attraction between electrons and holes in the screening."], "by_quantity": ["band gap, least direct gap: QSGW with the vertex"], "in_general": "Quasiparticle self-consistent GW, with a vertex that adds the attraction between electrons and holes to its screening, and so removes most of plain QSGW's excess. A like method missed measured gaps by 0.3 eV on average over 101 crystals (Großmann and colleagues, 2025). Spin–orbit coupling and phonons, which both narrow gaps, are left out. Our DFT code calculates the first step and VASP the further cycles. Our own scripts extrapolate the first step in plane waves and k-points, add the cycles' change, corrected for their coarse mesh, and interpolate onto denser bands.", "caveats": ["The vertex's step is from 4 k-points, with 60 filled bands and 41 empty ones. The numerical error is about ±0.25 eV, its largest part from the vertex's bands and cycles.", "The real crystal has O and N mixed. This is an ordered model of it."]}, "notes": ["QSGW with the vertex, by VASP on top of our DFT code's G₀W₀, on the structure that r²SCAN relaxed in our DFT code, without spin–orbit coupling or phonons. Starting from HSE06, the levels and orbitals are iterated in both G and the screening, first plainly and then with the attraction between electrons and holes in the screening.", "The attraction between electrons and holes makes the electrons screen more strongly, and that is what narrows the gap."], "values": {"band_gap_by_QSGW_with_the_vertex_in_eV": 3.3, "least_direct_gap_by_QSGW_with_the_vertex_in_eV": 3.36}, "structure": {"cell": {"a": 7.788, "b": 5.559, "c": 5.667}, "sites": [["Ca", "2a", 0, 0.2352, 0], ["Ca", "2b", 0.5, 0.2565, 0.0825], ["Ta", "4c", 0.2543, 0.2645, 0.5469], ["O", "2a", 0, 0.329, 0.5475], ["O", "2b", 0.5, 0.1531, 0.5026], ["O", "4c", 0.2034, 0.0378, 0.2348], ["N", "4c", 0.2953, 0.4643, 0.8154]], "relaxed_in": "r²SCAN", "starting_structure": "a calculated one from the Materials Project"}, "notes_on_the_results": {"notes": ["Band gap by QSGW with the vertex: 3.30 eV, indirect, from the zone-boundary point k = (0.5, 0, 0) to Γ. The least direct gap is 3.36 eV, at Γ. Other k-points, in another valley or along a flat band, lie so near an edge in energy that whether the gap is direct is too close to tell. Taken at face value, the valence band is 0.01 eV lower at a point near k = (0.33, 0.22, 0) than at the zone-boundary point k = (0.5, 0, 0). Here k is in the reciprocal axes of the conventional cell.", "Between the two edge states HSE06 gives a gap of 2.68 eV, one step of GW from it gives 3.16, QSGW gives 3.55 and QSGW with the vertex gives 3.30.", "Spin–orbit coupling narrows r²SCAN's gap by 0.05 eV, which isn't included."], "on_the_method": {"uncertainty_of_the_calculation": {"band gap": "0.25 eV"}}}, "run_times": {"this_calculation": ["Our DFT code, G₀W₀@HSE06 quasiparticle energies with their ground state (20 atoms, 8 k-points, 637 bands, 100 eV screening cutoff): 79 s on 4 vCPUs (AMD EPYC).", "Our DFT code, G₀W₀@HSE06 quasiparticle energies with their ground state (20 atoms, 32 k-points, 637 bands, 100 eV screening cutoff): 1.9 min on 16 vCPUs (AMD EPYC).", "Our DFT code, G₀W₀@r²SCAN quasiparticle energies with their ground state, 3 runs (20 atoms, 2 k-points): from 12 s (637 bands, 100 eV screening cutoff) to 35 s (1,289 bands, 165 eV screening cutoff) on 4 vCPUs (AMD EPYC), summing to 68 s.", "Our DFT code, G₀W₀@r²SCAN quasiparticle energies with their ground state (20 atoms, 2 k-points, 2,444 bands, 260 eV screening cutoff): 62 s on 16 vCPUs (Intel Xeon).", "Our DFT code, r²SCAN single point with band energies, 2 runs (20 atoms, 36 k-points): 10 s (bands at 2 k-points) and 11 s (bands at 5 k-points) on 4 vCPUs (AMD EPYC).", "Our DFT code, r²SCAN+SOC single point with band energies (20 atoms, 36 k-points, with a search for the band edges over many further k-points): 21 s on 16 vCPUs (AMD EPYC)."]}}